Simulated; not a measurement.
{"material": "Ag(001) on LaGaO₃(120) (orthorhombic perovskite structure)", "family": "metal films on oxides and halides", "design": {"metal": "Ag(001)", "substrate": "LaGaO3(120)"}, "interface": "Ag(001) on LaGaO₃(120) (orthorhombic perovskite structure)", "metal_structure": "fcc", "model": "A clean film on a clean face, at 0 K. It is strained to a common cell with at least six of its atoms to a layer, and never to a smaller one or a multiple of that, even where the two lattices match, so it usually meets the face at many different sites. The work of adhesion is the work to part them, or twice the metal's surface energy if that is less. The contact angle follows from it by the Young–Dupré equation.", "method": "r²SCAN+rVV10 with PAW at 450 eV, in the DFT code. The learned potential PET-MAD searched for the face's reconstruction and the film's placing, and DFT relaxed the lowest that it found, with the ceramic's lower half held and the film's outer layers rigid. There is no dipole correction. Each material's crystal and surface energy, and an insulator's band edges, were calculated once beforehand, and aren't among this design's timed runs.", "check_against_measurements": {"summary": "The work of adhesion was compared with published wetting, mostly read at second hand (Harding 1970, Ogino 1973, Li 1992, Gladkikh 2015, and others). Nearly all is of liquid drops, whose works were divided by 0.78, the median ratio of the liquids' measured tensions to the calculated surface energies. On 46 pairs, changes were 0.73 J/m² off, against 0.84 for predicting none, but changes of substrate alone were no better than predicting none, and Fe, Co and Ni on silica came out about 1 J/m² too low. So the least change is supported only for a change of metal. A single contact angle, fitted to all pairs, does better, at 0.60. Pairs that reacted in the laboratory were left out, though some are allowed here, such as Ti on MgO. The angle was not scored, and the height and the barrier are unchecked. Three pairs that were found later, on Y₂O₃ and BaTiO₃, were missed by 0.4 to 0.6 J/m², and leave those figures nearly as they are. Only 16 of the listed crystals were compared, so the rest are unchecked, as are films of Sb, Bi and compounds.", "properties": {"work of adhesion": {"bar": "missed, with an error in a change of 0.73 J/m² where at most 0.45 was allowed, and 73% of signs right where 80% were needed", "least_change_taken_as_resolved": "0.8 J/m²"}}, "failed": {"a work of adhesion's change between two substrates": "an error in a change of 0.68 J/m², against a bar of 0.45 and 0.60 for predicting no change"}}, "known_limit": "The work to part is the strained film's, while the metal's surface energy is the unstrained one. The contact angle, the cap on the work of adhesion and any interface energy therefore mix the two, and may be biased where the strain changes the film's area by over 5%, as it does in this cell. The size of that bias wasn't calculated.", "caution": "Some of these results are doubtful; see the notes after them.", "work_of_adhesion_J_per_m2": 0.8, "work_to_part_J_per_m2": 0.8, "work_to_part_before_sides_relax_J_per_m2": 1.06, "work_to_part_by_PET_MAD_J_per_m2": 0.62, "given_back_as_sides_relax_J_per_m2": {"film": 0.06, "ceramic": 0.19}, "contact_angle_degrees": 113, "metal_surface_energy_J_per_m2": 1.29, "ceramic_surface_energy_mean_of_both_faces_J_per_m2": 1.56, "first_layer_above_highest_ceramic_atom_angstrom": 1.75, "first_layer_to_nearest_ceramic_atom": {"Ag–O": {"least_angstrom": 2.24, "mean_angstrom": 2.87, "film_atoms": 10, "film_atoms_near_the_least": 4, "near_means_within_angstrom": 0.35}, "Ag–La": {"least_angstrom": 3.11, "mean_angstrom": 3.69, "film_atoms": 10, "film_atoms_near_the_least": 3, "near_means_within_angstrom": 0.35}, "Ag–Ga": {"least_angstrom": 2.89, "mean_angstrom": 3.57, "film_atoms": 10, "film_atoms_near_the_least": 3, "near_means_within_angstrom": 0.35}}, "in_the_top_angstrom_of_a_cell_of_the_bare_face": "2 O and 1 La", "area_angstrom2": 74.0, "film_principal_strains": [-0.0444, -0.0681], "angle_as_laid_between_film_shortest_in_plane_bond_and_face_shortest_repeat_degrees": 0.0, "k_mesh": [5, 2, 1], "electron_barrier_with_HSE06_edges_eV": 2.33, "ceramic_HSE06_gap_on_its_mesh_eV": 5.53, "barrier_range_over_the_middle_atoms_eV": 0.4, "barrier_definition": "The bulk's HSE06 conduction edge, lined up on the electrostatic potential at the slab's middle atoms, less the slab's r²SCAN+rVV10 Fermi level. The range is the span of those atoms' line-ups. That span is between single sites of a thin, relaxed slab, and isn't the mean's error. In 173 test designs the innermost atoms alone moved the mean by at most about 0.25 eV.", "bulk_HSE06_and_r2SCAN_edges_seconds_on_16_CPUs": 175, "crystals": ["LaGaO₃ is indexed in Pnma, with a = 5.481 Å, b = 7.755 Å, c = 5.508 Å, as DFT relaxed it. It started from the Crystallography Open Database's entry 1526869, which PET-MAD relaxed first."], "structure_relaxed_by_PET_MAD": {"cell_angstrom": [[0.0, 5.508, 0.0], [-13.428, 0.0, 0.0], [0.0, 0.0, 29.268]], "elements": ["O", "O", "La", "O", "Ga", "Ga", "O", "La", "O", "O", "O", "O", "La", "O", "Ga", "Ga", "O", "La", "O", "O", "O", "O", "La", "O", "Ga", "Ga", "O", "La", "O", "O", "O", "O", "La", "O", "Ga", "Ga", "O", "La", "O", "O", "O", "O", "La", "O", "Ga", "Ga", "O", "La", "O", "O", "O", "O", "La", "O", "Ga", "Ga", "O", "La", "O", "O", "Ag", "Ag", "Ag", "Ag", "Ag", "Ag", "Ag", "Ag", "Ag", "Ag", "Ag", "Ag", "Ag", "Ag", "Ag", "Ag", "Ag", "Ag", "Ag", "Ag", "Ag", "Ag", "Ag", "Ag", "Ag", "Ag", "Ag", "Ag", "Ag", "Ag", "Ag", "Ag", "Ag", "Ag", "Ag", "Ag", "Ag", "Ag", "Ag", "Ag"], "positions_angstrom": [[-12.5, 0.548, 5.5], [-5.732, 4.667, 5.714], [-1.047, 5.444, 6.384], [-7.574, 2.326, 6.558], [-11.152, 5.506, 6.522], [-4.421, 0.019, 6.577], [-0.87, 3.146, 6.55], [-7.69, 0.042, 6.486], [-3.196, 1.364, 6.61], [-9.814, 4.277, 6.776], [-10.318, 1.453, 7.332], [-3.433, 4.195, 7.437], [-12.398, 2.671, 7.899], [-5.589, 0.497, 8.012], [-2.248, 2.703, 7.809], [-8.956, 2.759, 7.796], [-12.283, 5.054, 8.016], [-5.59, 2.873, 7.903], [-1.051, 1.226, 8.467], [-7.623, 4.105, 8.588], [-8.114, 1.268, 8.983], [-1.228, 4.042, 9.093], [-10.095, 0.018, 9.54], [-3.394, 2.343, 9.405], [-6.724, 0.02, 9.611], [-0.018, 5.489, 9.59], [-10.064, 3.145, 9.445], [-3.258, 5.47, 9.649], [-12.252, 1.498, 10.022], [-5.337, 4.251, 10.165], [-5.862, 1.496, 10.598], [-12.376, 4.222, 10.651], [-7.949, 2.724, 11.006], [-1.115, 0.367, 11.202], [-11.17, 2.745, 11.057], [-4.479, 2.768, 11.062], [-7.781, 5.132, 11.268], [-1.098, 2.772, 11.109], [-10.001, 1.283, 11.579], [-3.082, 3.991, 11.717], [-3.568, 1.315, 12.063], [-10.104, 3.99, 12.157], [-5.638, 0.114, 12.781], [-12.271, 2.366, 12.723], [-2.222, -0.009, 12.861], [-8.956, 5.472, 12.852], [-5.587, 3.248, 12.751], [-12.232, 5.462, 12.706], [-7.886, 1.556, 13.245], [-0.838, 4.208, 13.348], [-1.348, 1.515, 13.77], [-7.942, 4.242, 14.051], [-3.46, 2.77, 14.135], [-10.372, 0.344, 14.121], [-6.808, 2.776, 14.187], [-0.054, 2.744, 14.179], [-3.53, 5.087, 14.177], [-10.116, 2.664, 14.23], [-5.493, 1.634, 14.802], [-12.18, 3.136, 15.36], [-21.573, 7.523, 17.014], [-18.868, 6.328, 16.935], [-16.302, 5.099, 16.77], [-13.744, 6.247, 17.374], [-24.13, 6.09, 17.289], [-21.53, 10.263, 16.791], [-18.878, 9.09, 16.992], [-16.26, 7.867, 17.259], [-13.675, 9.005, 17.236], [-24.172, 8.855, 17.409], [-22.913, 7.444, 19.551], [-20.402, 8.829, 19.271], [-17.878, 7.474, 19.493], [-15.022, 7.401, 19.631], [-12.26, 7.53, 19.456], [-22.884, 4.701, 19.487], [-20.39, 6.058, 19.218], [-17.826, 4.737, 19.369], [-15.069, 4.639, 19.407], [-12.262, 4.782, 19.449], [-21.713, 6.078, 21.73], [-19.027, 6.078, 21.73], [-16.342, 6.078, 21.73], [-13.656, 6.078, 21.73], [-24.398, 6.078, 21.73], [-21.713, 8.832, 21.73], [-19.027, 8.832, 21.73], [-16.342, 8.832, 21.73], [-13.656, 8.832, 21.73], [-24.398, 8.832, 21.73], [-23.056, 7.455, 23.768], [-20.37, 7.455, 23.768], [-17.684, 7.455, 23.768], [-14.999, 7.455, 23.768], [-12.313, 7.455, 23.768], [-23.056, 4.702, 23.768], [-20.37, 4.702, 23.768], [-17.684, 4.702, 23.768], [-14.999, 4.702, 23.768], [-12.313, 4.702, 23.768]]}, "structure_relaxed_by_DFT": {"cell_angstrom": [[0.0, 5.508, 0.0], [-13.428, 0.0, 0.0], [0.0, 0.0, 29.268]], "elements": ["O", "O", "La", "O", "Ga", "Ga", "O", "La", "O", "O", "O", "O", "La", "O", "Ga", "Ga", "O", "La", "O", "O", "O", "O", "La", "O", "Ga", "Ga", "O", "La", "O", "O", "O", "O", "La", "O", "Ga", "Ga", "O", "La", "O", "O", "O", "O", "La", "O", "Ga", "Ga", "O", "La", "O", "O", "O", "O", "La", "O", "Ga", "Ga", "O", "La", "O", "O", "Ag", "Ag", "Ag", "Ag", "Ag", "Ag", "Ag", "Ag", "Ag", "Ag", "Ag", "Ag", "Ag", "Ag", "Ag", "Ag", "Ag", "Ag", "Ag", "Ag", "Ag", "Ag", "Ag", "Ag", "Ag", "Ag", "Ag", "Ag", "Ag", "Ag", "Ag", "Ag", "Ag", "Ag", "Ag", "Ag", "Ag", "Ag", "Ag", "Ag"], "positions_angstrom": [[-12.5, 0.548, 5.5], [-5.732, 4.667, 5.714], [-1.047, 5.444, 6.384], [-7.574, 2.326, 6.558], [-11.152, 5.506, 6.522], [-4.421, 0.019, 6.577], [-0.87, 3.146, 6.55], [-7.69, 0.042, 6.486], [-3.196, 1.364, 6.61], [-9.814, 4.277, 6.776], [-10.318, 1.453, 7.332], [-3.433, 4.195, 7.437], [-12.398, 2.671, 7.899], [-5.589, 0.497, 8.012], [-2.248, 2.703, 7.809], [-8.956, 2.759, 7.796], [-12.283, 5.054, 8.016], [-5.59, 2.873, 7.903], [-1.051, 1.226, 8.467], [-7.623, 4.105, 8.588], [-8.114, 1.268, 8.983], [-1.228, 4.042, 9.093], [-10.095, 0.018, 9.54], [-3.394, 2.343, 9.405], [-6.724, 0.02, 9.611], [-0.018, 5.489, 9.59], [-10.064, 3.145, 9.445], [-3.258, 5.47, 9.649], [-12.252, 1.498, 10.022], [-5.337, 4.251, 10.165], [-5.857, 1.498, 10.575], [-12.385, 4.229, 10.656], [-7.912, 2.744, 11.024], [-1.127, 0.365, 11.175], [-11.176, 2.747, 11.046], [-4.483, 2.764, 11.06], [-7.794, 5.138, 11.224], [-1.078, 2.753, 11.096], [-9.965, 1.318, 11.574], [-3.085, 3.988, 11.686], [-3.551, 1.294, 12.036], [-10.132, 4.037, 12.118], [-5.656, 0.09, 12.769], [-12.284, 2.315, 12.681], [-2.212, -0.033, 12.819], [-8.953, 5.501, 12.819], [-5.588, 3.234, 12.738], [-12.247, 5.425, 12.774], [-7.841, 1.548, 13.229], [-0.868, 4.146, 13.267], [-1.284, 1.455, 13.767], [-7.954, 4.233, 13.928], [-3.425, 2.73, 14.063], [-10.352, 0.385, 14.125], [-6.789, 2.761, 14.257], [-0.036, 2.742, 14.156], [-3.476, 5.051, 14.17], [-10.069, 2.692, 14.128], [-5.411, 1.543, 14.686], [-12.114, 3.459, 15.132], [-21.552, 7.546, 16.784], [-18.814, 6.279, 16.786], [-16.265, 5.126, 16.51], [-13.74, 6.306, 17.109], [-24.148, 6.112, 17.003], [-21.544, 10.282, 16.574], [-18.953, 9.05, 16.734], [-16.308, 7.918, 17.109], [-13.75, 9.054, 17.012], [-24.236, 8.877, 17.179], [-22.945, 7.467, 19.265], [-20.425, 8.833, 19.036], [-17.896, 7.464, 19.282], [-15.009, 7.467, 19.393], [-12.273, 7.552, 19.2], [-22.935, 4.724, 19.224], [-20.431, 6.058, 18.985], [-17.865, 4.722, 19.083], [-15.124, 4.721, 19.16], [-12.322, 4.811, 19.194], [-21.743, 6.114, 21.454], [-19.057, 6.114, 21.454], [-16.371, 6.114, 21.454], [-13.686, 6.114, 21.454], [-24.428, 6.114, 21.454], [-21.743, 8.867, 21.454], [-19.057, 8.867, 21.454], [-16.371, 8.867, 21.454], [-13.686, 8.867, 21.454], [-24.428, 8.867, 21.454], [-23.086, 7.491, 23.492], [-20.4, 7.491, 23.492], [-17.714, 7.491, 23.492], [-15.029, 7.491, 23.492], [-12.343, 7.491, 23.492], [-23.086, 4.737, 23.492], [-20.4, 4.737, 23.492], [-17.714, 4.737, 23.492], [-15.029, 4.737, 23.492], [-12.343, 4.737, 23.492]]}, "notes_on_the_results": {"warnings": ["The first layer's atoms have moved sideways against one another by 0.8 Å in rms, so that layer has turned or rearranged under the rest of the film, and the results are for that structure. In PET-MAD this placing takes 0.62 J/m² to part, against a median of 0.61 for all 16."]}, "run_times": ["search of a film's placings with PET-MAD (100 atoms): 113 s on 16 vCPUs (AMD EPYC).", "r²SCAN+rVV10 relaxation of a slab, 5 runs (40 to 100 atoms): 49 to 676 s each on 16 vCPUs (AMD EPYC, Intel Xeon).", "r²SCAN+rVV10 levels of a slab (100 atoms): 113 s on 16 vCPUs (AMD EPYC)."]}